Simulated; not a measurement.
{"formula": "AgAs2O6", "space_group": "C2/c", "property": "band gap", "method": {"name": "HSE06, without phonons or spin–orbit coupling", "program": "dft", "known_error": "We have no test on such magnets, and in our tests on 44 magnetic insulators of 3d metals HSE06 missed the measured gap by 0.7 eV on average."}, "notes": ["Whether the gap is direct is judged in the zone of the magnetic cell, which is twice as large as the crystal's primitive cell and folds its bands.", "The remaining notes are on the crystal's structure and ground state.", "r²SCAN can choose the wrong magnetic order, or give one to a crystal that really has none."], "caution": "The crystal's structure or ground state is in some doubt; see the notes after the results.", "values": {"band_gap_eV": 1.88, "gap_type": "indirect", "least_direct_gap_eV": 1.96, "sizes_of_the_largest_moments_within_atomic_spheres_μB": {"Ag": 0.55}}, "structure": {"cell": {"a": 11.279, "b": 9.095, "c": 5.293, "beta": 109.81}, "sites": [["Ag", "4e", 0, 0.1248, 0.25], ["As", "8f", 0.2298, 0.4015, 0.241], ["O", "8f", 0.113, 0.0833, 0.6537], ["O", "8f", 0.1625, 0.497, 0.4467], ["O", "8f", 0.1704, 0.2352, 0.1939]], "relaxed_in": "r²SCAN", "starting_structure": "a calculated one from the Alexandria database"}, "ground_state": {"method": "r²SCAN", "program": "dft", "energy_above_hull_meV_per_atom": 84, "band_gap_eV": 0.5, "magnetic_order": "antiferromagnetic"}, "notes_on_the_results": {"notes": ["The remaining notes are on the crystal's structure and ground state.", "Started from a learned potential's guess instead, DFT relaxes the crystal into another form, with space group C2/c and 14.12 Å³ per atom, which is 9 meV per atom lower.", "The crystal lies 84 meV per atom above another structure of this formula, one from our own calculations in space group C2/c too but with its atoms arranged differently."]}, "run_times": {"this_property": ["HSE06 single point with band energies (36 atoms, 16 k-points, bands at 8 k-points, spin-polarised): 70 s on 32 vCPUs (AMD EPYC)."]}}